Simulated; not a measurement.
{"formula": "Na2BaNp2O7", "space_group": "I4/mmm", "property": "effective masses", "method": {"name": "r²SCAN without spin–orbit coupling or phonons, as the bare bands' conductivity masses, averaged over each edge's carriers at 300 K", "program": "The DFT code and BoltzTraP2 26.3.1", "known_error": "We have no test on magnets or on bands as narrow as its electrons', whose masses depend strongly on the functional, and whose real carriers often hop as small polarons."}, "notes": ["A carrier's mass is the harmonic mean over directions.", "The distance to the next band is the least at one k-point, among the states within 0.1 eV of the edge.", "The masses are averaged over magnetic domains.", "The moments are held in their order, which a real crystal may have lost at 300 K. Another order, even of nearly the same energy, can halve or double a heavy mass.", "Values are capped at 50 mₑ. A heavier mass is only rough, and the interpolation's noise can make it far too light.", "In reality an actinide's 5f bands are much changed by spin–orbit coupling and by correlation, which are left out, so the figures for any edge that is made of them are only a rough guide.", "Coordinates of k are in the reciprocal axes of the conventional cell.", "The remaining notes are on the crystal's structure and ground state.", "A partly filled 5f shell has several states in r²SCAN, and a calculation can end in one that is up to 0.1 eV per atom above the lowest, with another gap and another ranking of the magnetic orders.", "The ground state's moments on neptunium are the spins alone, without the orbital moments that spin–orbit coupling brings. The real moments on neptunium, and their order, may be quite different, or they may vanish.", "r²SCAN puts the filled 5f levels of neptunium too high and the empty ones too low, so the real gap may be much wider than r²SCAN's, as it was by 1.5 to 2 eV in our tests of three dioxides.", "With spin–orbit coupling a gap in r²SCAN is usually too narrow, so it needn't be nearer the real one than the gap without.", "r²SCAN can choose the wrong magnetic order, or give one to a crystal that really has none."], "caution": "Some of these results are doubtful; see the notes after them.", "structure": {"cell": {"a": 4.376, "c": 19.525}, "sites": [["Na", "4d", 0, 0.5, 0.25], ["Ba", "2a", 0, 0, 0], ["Np", "4e", 0, 0, 0.39], ["O", "2b", 0, 0, 0.5], ["O", "4e", 0, 0, 0.2885], ["O", "8g", 0, 0.5, 0.1006]], "relaxed_in": "r²SCAN", "starting_structure": "a calculated one from the Alexandria database"}, "values": {"electron_mass_mₑ": 6.0, "electron_masses_by_direction_mₑ": {"in the ab plane": 4.0, "along c": "over 50"}, "electron_density_of_states_mass_mₑ": 7.1, "effective_density_of_conduction_states_at_300_K_per_cm3": 4.8e+20, "conduction_bottom_at": "zone-boundary point k = (0.5, 0.5, 0)", "distance_to_the_next_conduction_band_of_its_spin_eV": 0.04, "hole_mass_mₑ": 2.7, "hole_masses_by_direction_mₑ": {"in the ab plane": 1.8, "along c": "over 50"}, "hole_density_of_states_mass_mₑ": 3.9, "effective_density_of_valence_states_at_300_K_per_cm3": 1.9e+20, "valence_top_at": "zone-boundary point k = (0, 0, 1)", "distance_to_the_next_valence_band_of_its_spin_eV": 0.67}, "ground_state": {"method": "r²SCAN", "program": "dft", "energy_above_hull_meV_per_atom": 47, "magnetic_order": "antiferromagnetic"}, "notes_on_the_results": {"notes": ["Spin–orbit coupling, which is left out, takes much of r²SCAN's gap, so the real masses may be far from these, and even several times lighter.", "Electrons, whose edge lies at the zone-boundary point k = (0.5, 0.5, 0): 4.00 mₑ in the ab plane and 4500 along c, with a harmonic mean of 5.99. Their density-of-states mass, with all bands and valleys, is 7.13 mₑ. At the edge's own wavevector, the next band of its spin lies 0.07 eV higher. Among the states within 0.1 eV of the edge, that vertical distance falls to about 0.04 eV.", "Holes, whose edge lies at the zone-boundary point k = (0, 0, 1): 1.83 mₑ in the ab plane and 12000 along c, with a harmonic mean of 2.75. Their density-of-states mass, with all bands and valleys, is 3.89 mₑ. At the edge's own wavevector, the next band of its spin lies 0.77 eV lower. Among the states within 0.1 eV of the edge, that vertical distance falls to about 0.67 eV.", "The gap of these bands, 0.58 eV, is well under HSE06's, 2.47, so their edges may be other states than the real ones, or have other shapes.", "The remaining notes are on the crystal's structure and ground state.", "A distortion to a lower symmetry strains the crystal by up to 0.7% and shifts atoms by up to 0.03 Å, which is averaged out in the structure that is given."]}, "run_times": {"this_property": ["r²SCAN single point with band energies, 6 runs (12 atoms, 200 k-points, spin-polarised): from 2.0 min (bands at 83 k-points) to 3.3 min (bands at 320 k-points) on 16 vCPUs (Intel Xeon), summing to 15 min.", "BoltzTraP2, band interpolation and Boltzmann transport (12 atoms, 8 bands, 501 irreducible k-points): 12 s on 4 vCPUs (AMD EPYC).", "Together these used 3.9 vCPU-hours."]}}